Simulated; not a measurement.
{"formula": "ZnGa2O4", "space_group": "Imma", "property": "barrier to an ion's migration", "of": {"ion": "Zn", "charge": 2, "mechanism": "vacancy", "path": "the easiest that leads in all three directions"}, "method": {"name": "r²SCAN in a supercell, on paths from nudged elastic bands in the learned potential PET-MAD", "program": "The DFT code, with UPET 0.3.1 and ASE 3.30 for the paths", "known_error": "For doubly charged ions in crystals without moments we have compared only four barriers with measurements, which plain r²SCAN missed by 0.1 to 0.3 eV, three of them too low; the highest of those barriers is about 2.7 eV."}, "notes": ["The barrier is the least energy, above the lowest form of one isolated vacancy, at which the hops that were found join into one network in three directions. The energy to make the vacancy, its binding to other defects, and zero-point motion are left out.", "The supercell has 56 atoms and repeats every 8.3 Å, with the crystal's lattice held. The vacancy is made by removing Zn²⁺, against a uniform background charge, so no polaron goes with it.", "The potential's own figures and the size corrections come from structures that the learned potential PET-MAD relaxed and DFT didn't. The potential was trained on r²SCAN, and has no notion of charge.", "Each energy has its own size correction, for the strain between the defect and its periodic copies, which the potential finds in a cell of 224 atoms. By a sum over point charges, the charge's interaction with its copies makes the barrier too high by about 2.0 eV divided by the static permittivity, which wasn't calculated.", "The search follows a limited number of forms and hops, and can miss a lower path.", "Fixed settings of the search for hops, unless a run says otherwise: BFGS relaxes the defect's forms to 0.015 eV/Å or for 150 steps, whichever comes first. Each hop is first relaxed halfway along, in up to 5 of the roomiest ways past the atoms in between. Only hops that may bear on a barrier, and a few more, get a band, by one of those ways. Another way gets one only if its middle lies below that band's top, so a lower way can be missed. A band starts with 5 to 9 images between its ends, and has springs of 1 eV/Å² and the improved tangent. FIRE moves it to 0.3 eV/Å or for 25 steps, and then, with its top image climbing and looser limits for the others, to 0.04 eV/Å or for 80 steps. A band that passes a resting place is split there. A top image that hasn't settled is then moved on its own, by BFGS. A hop is given up if its ends relax to other places, if over 0.12 eV/Å is left on its top image, or if an atom jumps over 2.2 Å between images. In a larger cell BFGS relaxes each form and saddle to 0.01 eV/Å or for 110 steps, with a saddle kept from moving along its unstable mode, or along its band if none is found. It counts as lost there if its fastest atom's distance to one of its 4 nearest neighbours changes by over 0.3 Å. Any band still running 120 minutes into the search is stopped, and so is any relaxation at 180 minutes.", "Fixed settings of the denser bands in PET-MAD: up to 12 hops that still have no saddle, and may decide the easiest path or the barrier that was asked for, get such bands from two starts, and keep the lower. Those have 7 to 35 images between their ends, whatever number the run has set, and springs of 5 eV/Å². FIRE moves them whole for up to 250 steps, and only then do their top images climb, by BFGS. They are given up 220 minutes into the search, and in this potential the search's other two limits on time are 180 minutes longer than usual.", "Fixed settings of DFT's correction of a hop: it takes up to 10 quasi-Newton steps, which start from the potential's force constants and move no atom over 0.2 Å. They end once the next is predicted to change the energy by under 0.02 eV, or 0.06 after the last that is allowed, and that change is added. A saddle whose first forces reach 0.15 eV/Å (rms) is also tested by a step off it, if any step is left.", "The remaining notes are on the crystal's structure and ground state.", "The gap of an oxide of Zn, Cd, In or tetravalent Sn in r²SCAN is often half the real one."], "caution": "Some of these results are doubtful; see the notes after them.", "values": {"barrier_in_all_three_directions_eV": 3.96, "hops_calculated_in_DFT": [{"between": "two Zn sites", "length_Å": 5.11, "direction": "along ⟨011⟩", "saddle_above_the_lowest_form_eV": 3.96}], "neighbours_of_the_moving_ion": {"at_the_limiting_saddle": "2 O at 1.83 Å, 4 more O at 2.35 to 2.51 Å and 3 Ga at 2.55 to 2.64 Å", "nearest_other_atom_there": "O at 3.24 Å", "nearest_O_there_had_they_not_moved": "1.51 Å", "nearest_O_when_it_is_on_its_lattice_site": "6 at 2.06 to 2.10 Å"}, "size_correction_in_the_barrier_eV": 0.25, "by_the_learned_potential_alone": {"barrier_in_all_three_directions_eV": 4.03, "energies_along_the_limiting_hop_without_size_correction_eV": [0.0, 0.82, 2.18, 2.89, 3.38, 3.79, 3.35, 2.88, 2.16, 0.79, 0.0], "limiting_hop_bows_by_Å": 0.3}}, "structure": {"cell": {"a": 5.811, "b": 5.934, "c": 8.328}, "sites": [["Zn", "4c", 0.25, 0.25, 0.25], ["Ga", "4a", 0, 0, 0], ["Ga", "4e", 0, 0.25, 0.6347], ["O", "8h", 0, 0.005, 0.2354], ["O", "8i", 0.2352, 0.25, 0.9979]], "relaxed_in": "r²SCAN", "starting_structure": "a guess, made by putting other elements into another crystal's structure, and relaxing or resizing it with learned potentials"}, "ground_state": {"method": "r²SCAN", "program": "dft", "energy_above_hull_meV_per_atom": 57, "magnetic_order": "none"}, "notes_on_the_results": {"notes": ["The path also needs 1 other kind of hop, with a lower saddle, which this calculation left to the potential.", "On the potential's vacancy and saddle, r²SCAN found forces of 0.32 eV/Å (rms). Relaxing them in r²SCAN moved atoms by up to 0.05 Å. That took 2 steps for the vacancy and 2 steps for the saddle.", "Of 2 candidate hops, the potential has a finished band for each. With no correction for the cell's size, it has the limiting hop's top at 3.79 eV. The lowest hop that this calculation left to the potential is one of 2.91 Å along a, with its top at 0.46 eV.", "The easiest path, which crosses the crystal along a, takes 0.45 eV, by a calculation that rests partly on structures which only the potential relaxed.", "The potential's own barrier is rough, as any over 3 eV is, since a potential learns few cells that are so squeezed.", "In the supercell the potential has 0.46 eV for the saddle that limits its own easiest path, and on the same structures, with no atom moved, a second potential, PET-OMat, has 0.46 eV.", "The remaining notes are on the crystal's structure and ground state.", "The crystal lies 57 meV per atom above another structure of this formula, one from the Materials Project in space group Fd-3m."]}, "run_times": {"this_property": ["The learned potential PET-MAD, relaxations and nudged elastic bands for a vacancy's hops, then single points of the smaller cell in PET-OMat (55 atoms, at least 2 paths, minima and saddles relaxed again with 223 atoms): 3.1 min on 16 vCPUs (AMD EPYC).", "The learned potential PET-MAD, finite-difference Hessian to precondition DFT's steps, 2 runs (55 atoms): 26 to 33 s each on 4 vCPUs (Intel Xeon).", "r²SCAN single point, 7 runs (55 atoms, 1 k-point, charged cell): 10 to 13 s each on 4 vCPUs (AMD EPYC), summing to 77 s.", "Together these used 59 vCPU-minutes."]}}